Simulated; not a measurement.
{"formula": "Cs2SCl4", "space_group": "I4/mmm", "property": "electric field gradients and quadrupole couplings", "method": {"name": "r²SCAN+rVV10", "program": "dft", "known_error": "In our tests on 74 crystals, 83 quadrupole couplings of various elements lay typically 10% from the measured ones, and within 25% four times in five, though small ones can be far off."}, "notes": ["The gradients are for atoms at rest. Vzz is the tensor's principal value of largest size. A coupling is the size of eQVzz/h, for the isotope's tabulated quadrupole moment Q (Stone, IAEA, INDC(NDS)-0833, 2021).", "The remaining notes are on the crystal's structure and ground state.", "The gap of a halide in r²SCAN+rVV10 is typically 25 to 35% too narrow, by our tests."], "values": {"sites": {"Cs": {"Vzz_1e21_V_per_m2": -5.16, "asymmetry": 0.0, "isotope": "133Cs", "quadrupole_coupling_size_MHz": 0.428, "highest_NQR_line_MHz": 0.092}, "S": {"Vzz_1e21_V_per_m2": -49.3, "asymmetry": 0.0, "isotope": "33S", "quadrupole_coupling_size_MHz": 82.8, "highest_NQR_line_MHz": 41.4}, "Cl": {"Vzz_1e21_V_per_m2": 20.0, "asymmetry": 0.01, "Vzz_axis": "at right angles to c (towards a neighbouring S)", "isotope": "35Cl", "quadrupole_coupling_size_MHz": 39.5, "highest_NQR_line_MHz": 19.8}}}, "structure": {"cell": {"a": 7.286, "c": 9.424}, "sites": [["Cs", "4d", 0, 0.5, 0.25], ["S", "2a", 0, 0, 0], ["Cl", "8h", 0.23, 0.23, 0]], "relaxed_in": "r²SCAN+rVV10", "starting_structure": "a calculated one from the Alexandria database"}, "ground_state": {"method": "r²SCAN+rVV10", "program": "dft", "energy_above_hull_meV_per_atom": 79, "magnetic_order": "none"}, "notes_on_the_results": {"notes": ["Among the atoms of Cl, Vzz lies along 2 different directions.", "By Löwdin's projections, Cl's p orbital along the axis of Vzz holds 1.55 electrons, and the two across it 1.88 each on average. These counts move charge from anions to cations, so they compare only between sites with like neighbours, and to about 0.03 electron. In our tests such counts followed large changes of a gradient, but not always those of about 10%."]}, "run_times": {"this_property": ["r²SCAN+rVV10 single point with electric field gradients (7 atoms, 144 k-points): 17 s on 4 vCPUs (Intel Xeon).", "r²SCAN+rVV10 single point (7 atoms, 144 k-points): 21 s on 4 vCPUs (Intel Xeon).", "Together these used 2.5 vCPU-minutes."]}}